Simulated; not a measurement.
{"formula": "HfNbNi14", "space_group": "P4/mmm", "property": "relaxed structure and formation energy", "method": {"name": "r²SCAN", "program": "dft", "known_error": "On magnetic metals in our tests, it missed measured formation enthalpies by 0.08 eV per atom and volumes by 2% on average. Its competing phases and elements may have used any of our builds. Put on one zero, their energies agreed within 0.13 meV per atom in nine of ten, but about one magnetic run in fifty ended in another state."}, "notes": ["A learned potential took the relaxation's first steps, and DFT finished it. No distortion of lower symmetry was looked for, except any that an order of spins or orbitals brings, so the crystal may be unstable against one.", "The values with spin–orbit coupling rest on a further run, with no atom moved and the spins started along c. All the others leave it out.", "The hull is built from a list of measured and predicted phases of these elements, in the same method. Most of those were relaxed by a learned potential and then loosely by DFT, which in a few left the potential's cell as it was.", "In our tests the cohesive energies of 22 transition metals missed by 0.4 eV per atom on average, and a compound carries its elements' errors in proportion.", "The states at the Fermi level are averaged over about 0.1 eV.", "A label such as Ni1 counts that element's sites, in the structure's order.", "The formation energy is relative to hcp Hf, bcc Nb and ferromagnetic fcc Ni.", "Our list of phases has no other structure of this formula, so none was compared.", "r²SCAN can give a metal moments that are too large, or that the real one lacks, and can choose the wrong order."], "caution": "Some of these results are doubtful; see the notes after them.", "values": {"formation_energy_eV_per_atom": -0.145, "energy_above_hull_meV_per_atom": 50, "cohesive_energy_eV_per_atom": 5.02, "band_gap_eV": 0.0, "states_at_fermi_level_per_eV_per_atom": 0.69, "unenhanced_sommerfeld_coefficient_mJ_per_K2_per_mol_of_atoms": 1.63, "density_g_per_cm3": 9.89, "volume_Å3_per_atom": 11.47, "magnetic_order": "ferromagnetic", "kind_of_order_is_decided_in_this_method": true, "net_moment_μB_per_formula_unit": 5.58, "formation_energy_with_spin_orbit_eV_per_atom": -0.147, "band_gap_with_spin_orbit_eV": 0.0, "states_at_fermi_level_with_spin_orbit_per_eV_per_atom": 0.7, "dimensions_of_bonding": 3, "is_polar": false, "nearest_neighbours_Å": {"Ni–Ni": 2.45, "Hf–Ni": 2.54, "Nb–Ni": 2.54}, "neighbours": {"Hf": "12 Ni (4 at 2.54 and 8 at 2.60 Å) [cuboctahedron]", "Nb": "12 Ni (4 at 2.54 and 8 at 2.58 Å) [cuboctahedron]", "Ni1, Ni2 and Ni3": "12 Ni at 2.45 to 2.54 Å [cuboctahedron]", "Ni4": "2 Hf at 2.54 Å, 2 Nb at 2.54 Å and 8 Ni at 2.59 Å [cuboctahedron]", "Ni5": "10 Ni at 2.45 to 2.59 Å, 1 Nb at 2.58 Å and 1 Hf at 2.60 Å [cuboctahedron]"}, "shortest_distances_of_other_pairs_Å": {"Hf–Nb": 3.6}, "lowest_mixture_of_other_formulas": [{"formula": "Ni", "share_of_atoms": 0.5}, {"formula": "HfNi3", "space_group": "R-3m", "share_of_atoms": 0.25, "formation_energy_eV_per_atom": -0.498, "structure_is_from": "the Materials Project"}, {"formula": "NbNi3", "space_group": "Pmmn", "share_of_atoms": 0.25, "formation_energy_eV_per_atom": -0.281, "structure_is_from": "the Materials Project"}], "energy_above_that_mixture_meV_per_atom": 50}, "structure": {"cell": {"a": 5.087, "c": 7.09}, "sites": [["Hf", "1a", 0, 0, 0], ["Nb", "1c", 0.5, 0.5, 0], ["Ni", "1b", 0, 0, 0.5], ["Ni", "1d", 0.5, 0.5, 0.5], ["Ni", "2e", 0, 0.5, 0.5], ["Ni", "2f", 0, 0.5, 0], ["Ni", "8r", 0.2525, 0.2525, 0.2628]], "relaxed_in": "r²SCAN", "before_relaxation": {"source": "a calculated one from the Alexandria database", "space_group": "P4/mmm", "cell": {"a": 5.143, "c": 7.149}, "sites": [["Hf", "1a", 0, 0, 0], ["Nb", "1c", 0.5, 0.5, 0], ["Ni", "1b", 0, 0, 0.5], ["Ni", "1d", 0.5, 0.5, 0.5], ["Ni", "2e", 0, 0.5, 0.5], ["Ni", "2f", 0, 0.5, 0], ["Ni", "8r", 0.2522, 0.2522, 0.2615]]}}, "notes_on_the_results": {"notes": ["A distortion to a lower symmetry shifts atoms by up to 0.01 Å, which is averaged out in the structure that is given."]}, "run_times": {"relaxation_and_ground_state": ["The learned potential PET-OMat, first guess at the structure, which DFT may not use (16 atoms): 11 s on 4 vCPUs (AMD EPYC).", "r²SCAN single point, 7 runs (16 atoms, spin-polarised): from 2.0 min to 4.5 min (both of those: 256 k-points, light settings) on 4 vCPUs (Intel Xeon), summing to 22 min.", "r²SCAN single point, 13 runs (spin-polarised): from 28 s to 14 min (both of those: 32 atoms, 128 k-points, light settings) on 16 vCPUs, summing to 46 min.", "r²SCAN single point, 2 runs (spin-polarised): 6.8 min (16 atoms, 256 k-points, light settings) and 27 min (32 atoms, 588 k-points) on 32 vCPUs (Intel Xeon).", "r²SCAN relaxation (16 atoms, 200 k-points, spin-polarised, 4 steps): 2.2 min on 16 vCPUs (Intel Xeon).", "r²SCAN single point (16 atoms, 256 k-points, light settings): 33 s on 4 vCPUs (Intel Xeon).", "r²SCAN single point, with its SCF unconverged (16 atoms, 256 k-points, spin-polarised, light settings): 13 min on 4 vCPUs (Intel Xeon).", "r²SCAN relaxation, 3 runs (16 atoms, spin-polarised): from 46 s (1,176 k-points, 2 steps) to 82 s (216 k-points, 4 steps) on 16 vCPUs, summing to 3.4 min.", "r²SCAN single point with band energies (16 atoms, 1,176 k-points, bands at 220 k-points, spin-polarised): 96 s on 16 vCPUs (Intel Xeon).", "r²SCAN single point with density of states (16 atoms, 96 k-points, 768-point k-mesh for the density of states, spin-polarised): 18 s on 16 vCPUs (AMD EPYC).", "r²SCAN+SOC single point with density of states (16 atoms, 96 k-points, 768-point k-mesh for the density of states): 53 s on 16 vCPUs (AMD EPYC).", "Together these used 35 vCPU-hours."]}}